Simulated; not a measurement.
{"formula": "AuZn3", "space_group": "P6_3/mmc", "property": "relaxed structure and formation energy", "method": {"name": "r²SCAN", "program": "dft", "known_error": "On alloys and other crystals with few anions or none in our tests, it missed measured formation enthalpies by 0.05 eV per atom and volumes by 1.5% on average. Its competing phases and elements may have used any of our builds. Put on one zero, their energies agreed within 0.13 meV per atom in nine of ten, but about one magnetic run in fifty ended in another state."}, "notes": ["A learned potential took the relaxation's first steps, and DFT finished it. No distortion of lower symmetry was looked for, except any that an order of spins or orbitals brings, so the crystal may be unstable against one.", "The values with spin–orbit coupling rest on a further run, with no atom moved. All the others leave it out.", "The hull is built from a list of measured and predicted phases of these elements, in the same method. Most of those were relaxed by a learned potential and then loosely by DFT, which in a few left the potential's cell as it was.", "In our tests the cohesive energies of 22 transition metals missed by 0.4 eV per atom on average, and a compound carries its elements' errors in proportion.", "The states at the Fermi level are averaged over about 0.1 eV.", "The formation energy is relative to fcc Au and hcp Zn.", "The relaxed crystal is itself among the listed phases, one from the Materials Project."], "values": {"formation_energy_eV_per_atom": -0.163, "energy_above_hull_meV_per_atom": 17, "cohesive_energy_eV_per_atom": 2.12, "band_gap_eV": 0.0, "states_at_fermi_level_per_eV_per_atom": 0.21, "unenhanced_sommerfeld_coefficient_mJ_per_K2_per_mol_of_atoms": 0.49, "density_g_per_cm3": 11.03, "volume_Å3_per_atom": 14.79, "magnetic_order": "none", "formation_energy_with_spin_orbit_eV_per_atom": -0.173, "band_gap_with_spin_orbit_eV": 0.0, "states_at_fermi_level_with_spin_orbit_per_eV_per_atom": 0.21, "dimensions_of_bonding": 3, "is_polar": false, "nearest_neighbours_Å": {"Zn–Zn": 2.73, "Au–Zn": 2.74}, "neighbours": {"Au": "12 Zn (6 at 2.74 and 6 at 2.78 Å) [anticuboctahedron]", "Zn": "8 Zn (4 at 2.73, 2 at 2.75 and 2 at 2.80 Å) and 4 Au (2 at 2.74 and 2 at 2.78 Å) [anticuboctahedron]"}, "shortest_distances_of_other_pairs_Å": {"Au–Au": 3.9}, "lowest_mixture_of_other_formulas": [{"formula": "AuZn5", "space_group": "P-62m", "share_of_atoms": 0.5, "formation_energy_eV_per_atom": -0.118, "structure_is_from": "Alexandria"}, {"formula": "AuZn2", "space_group": "Pnma", "share_of_atoms": 0.5, "formation_energy_eV_per_atom": -0.196, "structure_is_by_analogy": true}], "energy_above_that_mixture_meV_per_atom": -6}, "measured": ["Measured on AuZn3 (primitive cubic, Pm-3n): band gap 0 eV (a metal, no gap).", "Measured on AuZn3 (Pm-3n): formation enthalpy -93.8 kJ/mol (298 K).", "Measured on Zn3Au (Pm-3n): volume 15.43 Å³/atom (diffraction)."], "structure": {"cell": {"a": 5.552, "c": 4.431}, "sites": [["Au", "2c", "1/3", "2/3", 0.25], ["Zn", "6h", 0.8348, 0.6696, 0.25]], "relaxed_in": "r²SCAN", "before_relaxation": {"source": "a calculated one from the Materials Project", "space_group": "P6_3/mmc", "cell": {"a": 5.464, "c": 4.603}, "sites": [["Au", "2c", "1/3", "2/3", 0.25], ["Zn", "6h", 0.8349, 0.6698, 0.25]]}}, "notes_on_the_results": {"notes": ["The crystal lies 17 meV per atom above another structure of this formula, a measured one (COD 1510324) in space group Pm-3n. That structure has a formation energy of −0.180 eV per atom and 15.1 Å³ per atom, and is listed with 32 atoms in its primitive cell. On its own mesh of k-points, that structure's gap is zero in r²SCAN.", "No lower state came from starting with parallel spins."]}, "run_times": {"relaxation_and_ground_state": ["The learned potential PET-MAD, first guess at the structure, which DFT may not use (8 atoms): 10 s on 4 vCPUs (AMD EPYC).", "r²SCAN single point, 5 runs (8 atoms): from 11 s (96 k-points, spin-polarised) to 16 s (891 k-points) on 4 vCPUs (Intel Xeon), summing to 67 s.", "r²SCAN relaxation (8 atoms, 441 k-points, 5 steps): 20 s on 4 vCPUs (Intel Xeon).", "r²SCAN relaxation (8 atoms, 891 k-points, 5 steps): 10 s on 16 vCPUs (Intel Xeon).", "r²SCAN single point with band energies (8 atoms, 441 k-points, bands at 166 k-points): 15 s on 4 vCPUs (Intel Xeon).", "r²SCAN single point with density of states (8 atoms, 189 k-points, 1,512-point k-mesh for the density of states): 17 s on 4 vCPUs (Intel Xeon).", "r²SCAN+SOC single point with density of states (8 atoms, 189 k-points, 1,512-point k-mesh for the density of states): 22 s on 16 vCPUs (Intel Xeon).", "Together these used 17 vCPU-minutes."]}}